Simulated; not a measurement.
{"step": "Rh(EtCp)(chd)* → Rh(cyclo[CH2CHCHCHCHCH])(EtCp)* + H*", "covered_by": "H*, 20 in the cell, or 11.2 a nm²", "abbreviations": {"EtCp": "ethylcyclopentadienyl, C7H9", "chd": "1,3-cyclohexadiene, C6H8"}, "face": "Rh(211)", "about": "Part of a network of reactions for the thermal atomic layer deposition of Rh on itself. The slab was cut from the crystal at rev-vdW-DF2's lattice (a = 3.811 Å), and is 8.4 Å thick, with its lowest 50% of atoms held. It has (111) terraces three atoms wide, between (100) steps. In rev-vdW-DF2's tests of this slab with Cl, CO and an adatom, a finer k-mesh than the energies' moved an energy of adsorption by up to 0.02 eV (1.3%), a wider cell (where the site was the same) by 0.006 eV (0.4%), and more held layers by 0.03 eV (1.7%), where the percentages are of those energies' mean size. The clean slab has no moment in rev-vdW-DF2, but r²SCAN+rVV10 has a magnetic state that is 2 meV an atom lower, which isn't used.", "method": "Plane-wave PAW DFT in our DFT code. rev-vdW-DF2 made the structures and vibrations, from starts that learned potentials proposed, and r²SCAN+rVV10, optB88-vdW and RPBE are single points on those structures. optB88-vdW is close kin to rev-vdW-DF2, so their agreement shows little. RPBE has no dispersion, so it binds large fragments too weakly, to the slab and to each other. A star marks what is adsorbed. Energies are electronic, with no zero-point energy unless they say so. PET-MAD ran with D3 dispersion. The slab is Rh120, with its lowest 60 atoms held, in a cell of 1.78 nm² by 25 Å, with a dipole correction. Its k-mesh is 2×2 shifted for structures and 2×2 shifted for energies, which are extrapolated from a Gaussian smearing of 0.2 eV. Each energy had a search for lower electronic states. rev-vdW-DF2's also tested for a magnet, and the other methods have spin only where it found one. In a bond or a structure the slab's atoms are marked (s) and the layer's (l), and z is from the slab's highest atom under the layer alone. Atoms count as bonded within 1.22 times the sum of their covalent radii plus 0.1 Å, and hollows of different stacking aren't told apart. Wavenumbers are with the slab held still, so by the reduced mass the stretch of a bond to one of its atoms is too low, by up to about half where that atom is much the lighter. The layer is held still too, so the stretch of a heavy atom's bond to one of its light atoms can be several times too low. The layer's copies are spectators, and whatever the equation names is added to them. Every structure has that same count, which stay whole on the slab but are arranged anew, and its energy is taken against the layer alone, as its own search arranged it, which needn't be the lowest way. What is added can squeeze the spectators into the rest of a small cell, which can cost more than on a wide face at this coverage. Only a metal atom that is added, bare or in a complex, may bond to spectators, and not if one of its ligands is their like. Any other bond to one counts as another species, and so as another step. Whether such a layer would form, or last at a process's temperature, isn't tested here. Each reactant and product is at its lowest found, in a cell of its own with the whole layer. But Rh(EtCp)(chd)* was sought by landing the free molecule, so a lower form may lie behind a barrier. A path may pass through such a form, and the values still count from the given one.", "the_layer_alone_in_rev-vdW-DF2": {"copies_by_their_bonds": {"H to 2 Rh": 10, "H to 3 Rh": 10}}, "search": "The learned potential PET-MAD began 18 scans and 40 guesses with the bonds half made, tried tops in 80 further arrangements of the spectators, and refined the lowest. Another search began from a low pose of Rh(EtCp)(chd)* that DFT had relaxed. DFT tried only the lowest few paths, and a lower one may exist. Moves between sites, of the spectators too, are taken to be faster than the step.", "known_errors": ["Against 15 barriers of small molecules on Ru, Rh, Ir and NiAl, derived from measurements (three are those of functionals that match molecular beams, one of them RPBE), the mean absolute error was 0.41 eV (46% of the mean size) in rev-vdW-DF2, 0.50 (55%) in r²SCAN+rVV10, 0.35 (39%) in optB88-vdW and 0.16 (18%) in RPBE. On average rev-vdW-DF2 put the 7 from the gas 0.56 eV (77%) too low, the 5 splittings on the surface 0.29 eV (31%) too low and the 3 recombinations 0.28 eV (22%) too high. In rev-vdW-DF2, 29 differences between them of over 0.2 eV (0.87 on average) were 58% off, and 86% had the right sign. So rev-vdW-DF2 missed our pass mark (0.2 eV and 25%, with differences under 50% off and 85% right in sign). RPBE met it. Trends between faces are barely tested. No measured case had a halogen, a precursor or a large ligand, or was on Mo or a silicide.", "In all 26 whole reactions that were checked against tabulated enthalpies (of metal halides, carbonyls and RuO₄), all four methods put the way from the gaseous precursor to the film too far uphill, by a mean 1.6 to 1.9 eV a molecule (47% to 57% of the mean size). Their spread doesn't show this error, and how it's shared among the steps is unknown.", "That check is of clean faces. Among spectators only two values were checked, water's binding among O on Ru and CO's barrier to burning among O on Rh (with 0.44 of a layer, against the measured 0.5), and the mean absolute error was 0.18 eV (20% of the mean size) in rev-vdW-DF2, 0.33 (37%) in r²SCAN+rVV10, 0.18 (21%) in optB88-vdW and 0.27 (30%) in RPBE. These are too few for a pass.", "A lower arrangement may exist. A fragment that is no step's reactant has seldom had such a start.", "Of 161 random states and tops on covered faces, a search twice as long from another seed found one lower by over 0.1 eV for 29 (18%), by 1.12 eV at most, and only a higher one for 25. It found one for 1 of the 2 that had none.", "In 14 random cases with no spin in the narrower cells, VASP's r²SCAN+rVV10 gave the saddles' heights over their two ends within 0.008 eV of this program's on average (1.0% of their mean size), and 0.04 eV at worst."], "outcome": "The top is a saddle that was converged on DFT's forces, with a negative curvature along its mode. DFT relaxations from its two sides gave the structures before and after it. Those could stop at 0.05 eV/Å, so either may be a shelf and no true minimum.", "top_above_the_reactants_eV": {"covered": {"rev-vdW-DF2": 0.4, "r²SCAN+rVV10": 0.4, "optB88-vdW": 0.48, "RPBE": 0.58, "range": "0.18 eV, 39% of their mean size (0.08 eV without RPBE)"}, "clean": {"rev-vdW-DF2": 0.55, "r²SCAN+rVV10": 0.56, "optB88-vdW": 0.63, "RPBE": 0.62}}, "top_above_the_free_molecule_eV": {"covered": {"rev-vdW-DF2": -2.75, "r²SCAN+rVV10": -3.52, "optB88-vdW": -2.46, "RPBE": 0.77, "range": "4.29 eV, 181% of their mean size (1.06 eV without RPBE)", "signs": "differ, but only by RPBE's"}, "clean": {"rev-vdW-DF2": -3.08, "r²SCAN+rVV10": -3.68, "optB88-vdW": -2.93, "RPBE": 0.18}}, "rise_of_the_top_from_the_clean_face_eV": {"rev-vdW-DF2": 0.33, "r²SCAN+rVV10": 0.16, "optB88-vdW": 0.47, "RPBE": 0.6, "range": "0.44 eV, 113% of their mean size (0.31 eV without RPBE)", "signs": "agree"}, "entrance": "PET-MAD pressed the molecule through the layer onto the slab and lifted it off in several ways, and DFT relaxed only the highest point of the lowest one or two, with the height of its centre held and springs that keep its bonds from stretching far, which can raise it. A point whose layer then moved by over 0.8 Å is passed over, so the easiest way in may be lower. It lay 3.1 Å from the slab, and at -0.63 eV against the free molecule in rev-vdW-DF2. So no clear barrier over the gas was seen, but the potential may hide one further in.", "rates": {"about": "By transition-state theory, at kT/h over the highest in free energy of the top and the two sides, with no tunnelling, diffusion or count of equivalent paths. Where two fragments meet, a constant is per site, and is to be multiplied by both coverages. The adsorbate's atoms vibrate harmonically on a rigid slab, with imaginary modes and those under 50 cm⁻¹ raised to that, which understates the entropy of what is loosely bound. They leave out the layer's own vibrations and the entropy of its arrangements. The products apart have no energy here, so no rise to them is counted.", "°C": [200, 300, 400], "forward": {"rev-vdW-DF2_zero_point_change_to_the_top_eV": -0.14, "rev-vdW-DF2_prefactor_over_the_top_at_300_°C_per_s": "9.6e+12", "log10_rate_constant_per_s": {"rev-vdW-DF2": [10.1, 10.7, 11.1], "r²SCAN+rVV10": [10.2, 10.7, 11.1], "optB88-vdW": [9.3, 10.0, 10.5], "RPBE": [8.2, 9.1, 9.7], "range": [2.0, 1.6, 1.4], "range_without_RPBE": [0.9, 0.7, 0.6]}}, "from_the_gas": {"about": "Of an ideal gas that is trapped at every collision, and then either leaves or takes this step, on 15 sites a nm². It assumes a free way to where the path begins, which may be a ready hole in the layer, so the real chance may be orders of magnitude lower.", "collisions_per_site_and_s_at_10_Pa": [4900.0, 4400.0, 4100.0], "log10_chance_per_collision_if_the_way_in_is_free": {"rev-vdW-DF2": [0.0, 0.0, 0.0], "r²SCAN+rVV10": [0.0, 0.0, 0.0], "optB88-vdW": [0.0, 0.0, 0.0], "RPBE": [-13.1, -11.9, -11.0], "range": [13.1, 11.9, 11.0], "range_without_RPBE": [0.0, 0.0, 0.0]}}}, "in_rev-vdW-DF2": {"apart": {"Rh(EtCp)(chd)*": "Rh to 5 Rh; C to 1 Rh (×6); C to 2 Rh; H to 1 Rh", "H*": "H to 2 Rh"}, "along_the_path": {"before": {"eV_against_the_top_on_the_structures_mesh": -0.41, "parting_C27–H28_Å": 1.11, "bonded": "Rh to 5 Rh; C to 1 Rh (×6); C to 2 Rh; H to 1 Rh"}, "top": {"eV_against_the_top_on_the_structures_mesh": 0.0, "parting_C27–H28_Å": 1.58, "bonded": "Rh to 5 Rh; C to 1 Rh (×6); C to 2 Rh"}, "after": {"eV_against_the_top_on_the_structures_mesh": -0.35, "parting_C27–H28_Å": 2.6, "bonded": "Rh to 5 Rh; C to 1 Rh (×6); C to 2 Rh; H to 1 Rh"}}, "at_the_top": {"bonds_to_the_slab_Å": {"Rh1–Rh(s)": [2.64, 2.68, 2.75, 2.78, 2.9], "C9–Rh(s)": [2.29], "C10–Rh(s)": [2.17], "C12–Rh(s)": [2.19], "C16–Rh(s)": [2.21], "C18–Rh(s)": [2.18], "C20–Rh(s)": [2.35, 2.49], "C22–Rh(s)": [2.14]}, "own_bonds_Å": {"C2–C6": 1.53, "C6–C9": 1.51, "C9–C10": 1.49, "C10–C12": 1.43, "Rh1–C14": 2.14, "C12–C14": 1.47, "C9–C16": 1.43, "C14–C16": 1.47, "C18–C20": 1.46, "C20–C22": 1.43, "C22–C24": 1.51, "Rh1–C27": 2.27, "C24–C27": 1.52, "Rh1–H28": 1.71, "Rh1–C30": 2.17, "C18–C30": 1.47, "C27–C30": 1.45}, "bader_charge_e": 0.0, "bader_charges_e": {"Rh1": 0.24, "C2": 0.03, "C6": 0.05, "C9": -0.07, "C10": -0.1, "C12": -0.09, "C14": -0.08, "C16": -0.09, "C18": -0.07, "C20": -0.12, "C22": -0.06, "C24": 0.06, "C27": -0.06, "C30": -0.06}, "work_function_eV": {"the_layer_alone": 5.7, "with_it": 4.33}, "wavenumbers_cm-1": "817i 50 67 96 98 108 126 141 158 165 178 193 223 232 244 285 291 342 350 353 371 431 436 484 539 550 571 593 605 615 739 765 767 776 812 820 825 828 852 870 880 890 916 917 926 961 964 974 980 1017 1030 1037 1051 1096 1109 1125 1173 1179 1193 1240 1253 1260 1278 1288 1320 1335 1341 1352 1360 1381 1386 1387 1414 1420 1442 1449 1562 2739 2868 2887 2890 2907 2938 3002 3012 3015 3023 3026 3062 3070 3071 3093 3095", "to_the_nearest_spectators_Å": ["H4–H(l) 2.15", "H7–H(l) 2.33", "H21–H(l) 2.36"], "structure_Å": "Rh1 0.00 0.00 0.89; C2 -4.19 -3.31 3.06; H3 -5.08 -3.92 3.23; H4 -3.48 -3.92 2.47; H5 -3.72 -3.09 4.03; C6 -4.56 -2.03 2.32; H7 -5.17 -2.27 1.43; H8 -5.23 -1.42 2.96; C9 -3.40 -1.13 1.94; C10 -3.59 0.34 1.84; H11 -4.58 0.79 1.93; C12 -2.37 0.99 2.23; H13 -2.30 2.01 2.60; C14 -1.37 -0.04 2.54; H15 -0.76 0.08 3.44; C16 -2.03 -1.34 2.32; H17 -1.67 -2.27 2.77; C18 2.29 -2.13 1.54; H19 2.09 -3.20 1.66; C20 3.68 -1.75 1.74; H21 4.39 -2.59 1.94; C22 4.07 -0.45 2.17; H23 5.06 -0.37 2.64; C24 3.04 0.49 2.74; H25 3.24 1.53 2.43; H26 3.17 0.49 3.84; C27 1.59 0.09 2.52; H28 1.40 0.93 1.19; H29 0.97 0.55 3.29; C30 1.26 -1.26 2.13; H31 0.50 -1.80 2.70; Rh(s) -0.39 1.44 -1.46; Rh(s) 0.16 -1.17 -1.47; Rh(s) 2.03 0.60 -0.75; Rh(s) -2.58 1.02 0.05; Rh(s) -2.09 -1.61 0.13; Rh(s) 2.53 -2.05 -0.63; Rh(s) 4.45 -0.29 0.07; Rh(s) 4.99 -2.95 0.00; H(l) -3.25 -4.61 0.45; H(l) -5.64 -3.72 -0.33; H(l) 5.86 -4.16 0.95"}}, "notes": ["Rh(EtCp)(chd)* is bound differently on the clean face (Rh to 5 Rh; C to 1 Rh (×4); C to 2 Rh), so the two faces' values are of unlike states.", "The two faces' tops are bound in unlike ways, so their difference includes a change of path.", "In RPBE the reactant lies above the free molecule at this structure, so barriers and rates from that state mean little there."], "doubts": ["Some of these results are doubtful; see the notes after them."], "notes_on_the_results": {"doubts": ["Rh(EtCp)(chd)* has a ring that lies on the surface, and holds its Rh by only one carbon, so it's well on the way to splitting.", "Rh(EtCp)(chd)* on the clean face has a ring that lies on the slab, and holds its Rh by only one carbon, so it's well on the way to splitting."]}, "run_times": ["a search for a fragment's layers with the learned potential PET-MAD (162 atoms): 3,652 s on 16 vCPUs (AMD EPYC).", "anneals by molecular dynamics, and relaxations with a learned potential, and not DFT (140 atoms): 106 s on one shared H100.", "relaxations with a learned potential, and not DFT (140 atoms): 1 s on one shared H100.", "rev-vdW-DF2 relaxation of a slab in our DFT code, 4 runs (140 atoms): 114 to 231 s each on 16 vCPUs (AMD EPYC).", "rev-vdW-DF2 single point on a slab in our DFT code, with a search for lower electronic states, 4 runs (140 to 171 atoms): 67 to 1,032 s each on 16 vCPUs (AMD EPYC, Intel Xeon).", "a search for a fragment's poses with the learned potential PET-MAD (151 atoms): 2,870 s on 16 vCPUs (Intel Xeon).", "a search for a step's saddles with the learned potential PET-MAD, 3 runs (151 to 171 atoms): 1,992 to 3,382 s each on 16 vCPUs (AMD EPYC, Intel Xeon).", "a search for a fragment's poses among spectators with the learned potential PET-MAD (171 atoms): 1,984 s on 16 vCPUs (AMD EPYC).", "rev-vdW-DF2 search for a saddle and its ends in our DFT code, with the learned potential PET-MAD choosing the steps, 3 runs (171 atoms): 6,751 to 17,685 s each on 16 vCPUs (AMD EPYC, AMD EPYC 9755, Intel Xeon).", "r²SCAN+rVV10 single point on a slab in our DFT code, with a search for lower electronic states, 2 runs (140 to 171 atoms): 243 to 609 s each on 16 vCPUs (AMD EPYC).", "optB88-vdW single point on a slab in our DFT code, with a search for lower electronic states, 2 runs (140 to 171 atoms): 105 to 122 s each on 16 vCPUs (AMD EPYC, Intel Xeon).", "RPBE single point on a slab in our DFT code, with a search for lower electronic states, 2 runs (140 to 171 atoms): 109 to 112 s each on 16 vCPUs (AMD EPYC, Intel Xeon).", "rev-vdW-DF2 relaxation of a held top in our DFT code, with the learned potential PET-MAD choosing the steps, 2 runs (171 atoms): 221 to 279 s each on 16 vCPUs (AMD EPYC, Intel Xeon).", "rev-vdW-DF2 force constants of an adsorbate by finite differences in our DFT code, 6 runs (171 atoms): 1,420 to 2,272 s each on 16 vCPUs (AMD EPYC, Intel Xeon)."]}